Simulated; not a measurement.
{"formula": "Mn7O12", "space_group": "Im-3", "property": "plasma frequency and Fermi velocity", "method": {"name": "r²SCAN+U (U = 1.7 eV on Mn)", "program": "The DFT code and BoltzTraP2 26.3.1", "known_error": "In our tests on 28 metals, its plasma frequencies missed the measured ones by 13% in the median and were mostly too high, most of all in the magnets Fe and FeSn, at 1.7 and 2.6 times the measured."}, "notes": ["BoltzTraP2 interpolated the bands from 76 irreducible k-points. The sums over the Fermi surface are at 300 K, without spin–orbit coupling. The plasma frequency is Drude's, unscreened. All electrons are taken to have one mean free path λ, which isn't calculated. Correlations that make electrons heavier are left out.", "These figures depend on the U, and this method can leave a real Mott insulator metallic.", "These are the figures of the magnetic order that is given, and can change much with that order.", "The remaining notes are on the crystal's structure and ground state.", "r²SCAN+U can choose the wrong magnetic order, or give one to a crystal that really has none."], "caution": "The crystal's structure or ground state is in some doubt; see the notes after the results.", "values": {"plasma_frequency_eV": 1.98, "rms_fermi_velocity_1e5_m_per_s": 2.6, "resistivity_times_mean_free_path_1e-16_ohm_m2": 34.8, "spin_polarisation_of_current_percent": 100}, "structure": {"cell": {"a": 7.247}, "sites": [["Mn", "6b", 0, 0.5, 0.5], ["Mn", "8c", 0.25, 0.25, 0.25], ["O", "24g", 0, 0.1881, 0.3148]], "relaxed_in": "r²SCAN+U (U = 1.7 eV on Mn)", "starting_structure": "a calculated one from the Materials Project"}, "ground_state": {"method": "r²SCAN+U", "program": "dft", "energy_above_hull_meV_per_atom": 41, "magnetic_order": "ferromagnetic", "kind_of_order_is_decided_in_this_method": false}, "notes_on_the_results": {"notes": ["The mean plasma frequency is 1.98 eV for the majority spin and 0.00 eV for the minority spin, which add in squares. In these sums the two spins have 0.22 and 0.00 states per eV and atom. With one relaxation time, the current's spin polarisation is 100%, in favour of the majority spin.", "The remaining notes are on the crystal's structure and ground state.", "The crystal comes out as a metal with its U, which suits insulators: a U favours moments, and an order of charges or orbitals that would open a gap can be missed."]}, "run_times": {"this_property": ["r²SCAN+U single point with band energies, 3 runs (19 atoms, 8×8×8 k-mesh, spin-polarised): from 15 s (bands at 35 k-points) to 62 s (bands at 320 k-points) on 16 vCPUs (AMD EPYC), summing to 1.7 min.", "BoltzTraP2, band interpolation and Boltzmann transport, 2 runs (19 atoms, 5 bands): 3 s (35 irreducible k-points) and 3 s (76 irreducible k-points) on 4 vCPUs (AMD EPYC).", "Together these used 28 vCPU-minutes."]}}